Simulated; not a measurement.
{"series": "Ni in place of Al at the grain boundaries of IrAl (CsCl type)", "what_changes": "the boundary", "about": "These values are gathered from the members' own records, and the series may have further members that aren't given here. A pair of members is compared in the methods that have both. The methods disagree on it if two put it in opposite orders, each by more than any stated margin, and it's otherwise too close to tell if one is within that margin. Signs are counted likewise. A percentage is null where the mean size is within the margin. Agreement between methods doesn't show that they're right.", "quantities": [{"quantity": "segregation energy, in eV: the guest's lowest form at the boundary less its lowest in the bulk, so negative where it's bound", "methods_and_checks": ["r²SCAN relaxations, from a learned potential's search, with the other methods as single points on those structures, scaled to their own lattices. They're at 0 K, with one guest in a small periodic cell. A guest is kept to its named sort of site, in the bulk too, though it may prefer another. In our tests on 6 cases in conducting compounds, twice the area moved the lowest segregation energy by 0.03 eV on average (3% of the mean size, and at most 0.05 eV), and the change in the work of separation by 0.02 eV on average (2% of the mean size, and at most 0.03 eV). Harder searches on other potentials found a form over 0.05 eV lower, in the bulk or at the boundary, in 1 of 20 random cases, and on the faces in 1 of 20. The wider cells were of NiAl, RuAl and TiN, the searches were in those, ZrN and TaN, and neither had a silicide or an antisite. Too few measurements could be compared to pass or fail our segregation energies in conducting compounds. Against the only one, a loosely measured free energy in NiAl, r²SCAN bound the guest too strongly, by 438% of the measured size."], "members": [{"member": "Σ3 (112)[1-10] symmetric tilt boundary", "r²SCAN": -0.37, "PBEsol": -0.35, "RPBE": -0.34}, {"member": "Σ5 (310)[001] symmetric tilt boundary", "r²SCAN": -0.28, "PBEsol": -0.28, "RPBE": -0.25}, {"member": "Σ3 (111)[1-10] symmetric tilt boundary", "r²SCAN": 0.51, "PBEsol": 0.59, "RPBE": 0.45}], "agreement": {"margin": 0.05, "all methods": {"on_each_member's_sign": {"agree": 3, "disagree": 0}, "on_each_pair's_order": {"agree": 3, "disagree": 0}}, "PBEsol against r²SCAN": {"on_each_member's_sign": {"agree": 3, "disagree": 0}, "on_each_pair's_order": {"agree": 3, "disagree": 0}, "mean_difference": 0.0333, "mean_absolute_difference_as_percent_of_the_mean_size": 8.6, "mean_absolute_difference_in_changes_between_members_as_percent_of_their_mean_size": 9.1}, "RPBE against r²SCAN": {"on_each_member's_sign": {"agree": 3, "disagree": 0}, "on_each_pair's_order": {"agree": 3, "disagree": 0}, "mean_difference": 0.0, "mean_absolute_difference_as_percent_of_the_mean_size": 10.3, "mean_absolute_difference_in_changes_between_members_as_percent_of_their_mean_size": 10.2}}}, {"quantity": "change in the ideal work of separation, in eV for each guest, when the boundary is parted into two free faces, with the guest in its lowest form on or just under either face", "methods_and_checks": ["r²SCAN relaxations, from a learned potential's search, with the other methods as single points on those structures, scaled to their own lattices. They're at 0 K, with one guest in a small periodic cell. A guest is kept to its named sort of site, in the bulk too, though it may prefer another. In our tests on 6 cases in conducting compounds, twice the area moved the lowest segregation energy by 0.03 eV on average (3% of the mean size, and at most 0.05 eV), and the change in the work of separation by 0.02 eV on average (2% of the mean size, and at most 0.03 eV). Harder searches on other potentials found a form over 0.05 eV lower, in the bulk or at the boundary, in 1 of 20 random cases, and on the faces in 1 of 20. The wider cells were of NiAl, RuAl and TiN, the searches were in those, ZrN and TaN, and neither had a silicide or an antisite. Too few measurements could be compared to pass or fail our changes to cohesion in conducting compounds. r²SCAN had the right sign for 0 of 2 guests that mechanical tests find to strengthen NiAl's boundaries, or for 2 of 2 with the guest left where the cut finds it. No other compound was checked."], "members": [{"member": "Σ3 (112)[1-10] symmetric tilt boundary", "r²SCAN": 1.0, "PBEsol": 0.96, "RPBE": 0.89}, {"member": "Σ5 (310)[001] symmetric tilt boundary", "r²SCAN": 0.97, "PBEsol": 1.19, "RPBE": 0.87}, {"member": "Σ3 (111)[1-10] symmetric tilt boundary", "note": "So its faces are metastable, and the value of a guest that disturbs them is unsure by up to about 0.3 eV.", "r²SCAN": -0.07, "PBEsol": -0.12, "RPBE": -0.06}], "agreement": {"margin": 0.05, "all methods": {"on_each_member's_sign": {"agree": 3, "disagree": 0}, "on_each_pair's_order": {"agree": 2, "disagree": 0, "too_close_to_tell": 1}}, "PBEsol against r²SCAN": {"on_each_member's_sign": {"agree": 3, "disagree": 0}, "on_each_pair's_order": {"agree": 2, "disagree": 0, "too_close_to_tell": 1}, "mean_difference": 0.0433, "mean_absolute_difference_as_percent_of_the_mean_size": 15.2, "mean_absolute_difference_in_changes_between_members_as_percent_of_their_mean_size": 25.2}, "RPBE against r²SCAN": {"on_each_member's_sign": {"agree": 3, "disagree": 0}, "on_each_pair's_order": {"agree": 2, "disagree": 0, "too_close_to_tell": 1}, "mean_difference": -0.0667, "mean_absolute_difference_as_percent_of_the_mean_size": 10.8, "mean_absolute_difference_in_changes_between_members_as_percent_of_their_mean_size": 11.2}}}]}